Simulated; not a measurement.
{"formula": "PaSnI6", "space_group": "C2/m", "property": "relaxed structure and formation energy", "method": {"name": "r²SCAN+rVV10", "program": "dft", "known_error": "On compounds of Pa to Cm in our tests, with or without rVV10, it missed over 50 measured formation enthalpies by 0.07 to 0.08 eV per atom and 147 volumes by 2.2% on average. Its competing phases and elements may have used any of our builds. Put on one zero, their energies agreed within 0.13 meV per atom in nine of ten, but about one magnetic run in fifty ended in another state."}, "notes": ["The values with spin–orbit coupling rest on a further run, with no atom moved and the spins started along c. All the others leave it out. With Pa to Cm we haven't tested the coupling's effect on the formation energy against measurement, and it can differ much between functionals and between programs.", "The hull is built from a list of measured and predicted phases of these elements, in the same method. Most of those were relaxed by a learned potential and then loosely by DFT, which in a few left the potential's cell as it was.", "In our tests the cohesive energies of Th to Cm missed by up to 1 eV per atom.", "A label such as I1 counts that element's sites, in the structure's order.", "Our list of phases has no other structure of this formula, so none was compared.", "Few compounds of Pa have been made, so a missing competing phase is likelier than usual.", "A partly filled 5f shell has several states in r²SCAN, and a calculation can end in one that is up to 0.1 eV per atom above the lowest, with another gap and another ranking of the magnetic orders.", "The moments on protactinium are the spins alone, without the orbital moment, which opposes the spin and is usually as large or larger. The real moments on protactinium, and their order, may be quite different, or they may vanish.", "Protactinium has no stable isotope, so this crystal is radioactive.", "Its gap is called direct or indirect in the zone of the magnetic cell, which is twice as large as the crystal's primitive cell and folds its bands. r²SCAN puts the filled 5f levels of protactinium too high and the empty ones too low, so the real gap may be much wider than r²SCAN's, as it was by 1.5 to 2 eV in our tests of three dioxides.", "With spin–orbit coupling a gap in r²SCAN+rVV10 is usually too narrow, so it needn't be nearer the real one than the gap without.", "r²SCAN+rVV10 can choose the wrong magnetic order, or give one to a crystal that really has none."], "structure": {"cell": {"a": 7.63, "b": 12.74, "c": 7.602, "beta": 108.06}, "sites": [["Pa", "2a", 0, 0, 0], ["Sn", "2d", 0, 0.5, 0.5], ["I", "4i", 0.2493, 0, 0.7611], ["I", "8j", 0.2383, 0.1676, 0.2458]], "relaxed_in": "r²SCAN+rVV10", "before_relaxation": {"source": "a calculated one from the Alexandria database", "space_group": "C2/m", "cell": {"a": 7.739, "b": 14.095, "c": 7.718, "beta": 107.56}, "sites": [["Pa", "2a", 0, 0, 0], ["Sn", "2d", 0, 0.5, 0.5], ["I", "4i", 0.2455, 0, 0.7618], ["I", "8j", 0.2377, 0.1507, 0.2427]]}}, "values": {"formation_energy_eV_per_atom": -0.886, "energy_above_hull_meV_per_atom": 11, "cohesive_energy_eV_per_atom": 3.27, "band_gap_eV": 1.01, "gap_is_direct": true, "least_direct_gap_eV": 1.01, "density_g_per_cm3": 5.25, "volume_Å3_per_atom": 43.91, "magnetic_order": "antiferromagnetic", "kind_of_order_is_decided_in_this_method": true, "net_moment_μB_per_formula_unit": 0.0, "formation_energy_with_spin_orbit_eV_per_atom": -0.87, "band_gap_with_spin_orbit_eV": 0.85, "dimensions_of_bonding": 2, "is_polar": false, "nearest_neighbours_Å": {"Pa–I": 3.01, "Sn–I": 3.14}, "neighbours": {"Pa": "6 I (2 at 3.01 and 4 at 3.04 Å) [PaI₆ octahedron]", "Sn": "6 I (4 at 3.14 and 2 at 3.15 Å) [SnI₆ octahedron, angles 86 to 94°]", "I1": "1 Pa at 3.01 Å and 1 Sn at 3.15 Å", "I2": "1 Pa at 3.04 Å and 1 Sn at 3.14 Å"}, "lowest_mixture_of_other_formulas": [{"formula": "PaI4", "space_group": "P2_1/c", "share_of_atoms": 0.625, "formation_energy_eV_per_atom": -1.122, "structure_is_by_analogy": true}, {"formula": "SnI2", "space_group": "P3m1", "share_of_atoms": 0.375, "formation_energy_eV_per_atom": -0.523, "structure_is_by_analogy": true}], "energy_above_that_mixture_meV_per_atom": 11}, "notes_on_the_results": {"notes": ["DFT reaches this structure both by itself and after a learned potential has taken the relaxation's first steps. No distortion of lower symmetry was looked for, except any that an order of spins or orbitals brings, so the crystal may be unstable against one.", "Through its 6 I, Pa shares edges with 2 Sn, and corners with 2 Sn. Through its 6 I, Sn shares edges with 2 Pa, and corners with 2 Pa.", "The strongest bonds, judged by their lengths, form layers, and the shortest contact between those is I–I at 4.24 Å.", "The formation energy is relative to tetragonal Pa, grey Sn and solid I₂.", "The spins lie 7.4 Å or more apart and hardly couple, so they would be paramagnetic at all but the lowest temperatures."]}, "run_times": {"relaxation_and_ground_state": ["The learned potential PET-MAD, first guess at the structure, which DFT may not use (8 atoms): 10 s on 4 vCPUs (Intel Xeon).", "r²SCAN+rVV10 single point, 8 runs (8 atoms, spin-polarised): from 18 s (3×3×3 k-mesh) to 33 s (48 k-points, light settings) on 4 vCPUs (Intel Xeon), summing to 3.1 min.", "r²SCAN+rVV10 single point, 11 runs (spin-polarised): from 8 s (16 atoms, 16 k-points, light settings) to 32 s (16 atoms, 24 k-points, light settings) on 16 vCPUs (Intel Xeon), summing to 2.8 min.", "r²SCAN+rVV10 relaxation, 6 runs (spin-polarised): from 7 s (8 atoms, 3×3×3 k-mesh, 2 steps) to 34 s (16 atoms, 60 k-points, 2 steps) on 16 vCPUs (Intel Xeon), summing to 1.7 min.", "r²SCAN+rVV10 single point (8 atoms, 32 k-points, light settings): 26 s on 4 vCPUs (Intel Xeon).", "r²SCAN+rVV10 single point with band energies, 3 runs (16 atoms, spin-polarised): from 15 s (8 k-points, bands at 11 k-points) to 66 s (60 k-points, bands at 56 k-points) on 16 vCPUs (Intel Xeon), summing to 1.8 min.", "r²SCAN+rVV10+SOC single point with band energies, 2 runs (16 atoms, 8 k-points): 40 s (with a search for the band edges over many further k-points) and 68 s (bands at 11 k-points) on 16 vCPUs (Intel Xeon).", "Together these used 2.4 vCPU-hours."]}}